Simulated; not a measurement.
{"formula": "PaCl5", "space_group": "C2/c", "property": "infrared spectrum", "method": {"name": "r²SCAN+rVV10, from the harmonic vibrations at Γ and the Born charges, with the response to a field in r²SCAN", "program": "dft", "known_error": "In our tests of r²SCAN on 200 measured infrared and Raman lines of 41 crystals, half of the frequencies were within 1.6% and nine in ten within 7%, soft ones worst, but no intensity was compared with a measurement."}, "notes": ["By symmetry, the optical modes are 8Ag + 10Bg, seen in Raman spectra alone; and 7Au + 8Bu, seen in infrared spectra alone.", "Only a few kinds of bond are examined in naming a mode's motion, so it may also stretch others.", "The lines are at their harmonic, transverse frequencies. Stability away from Γ wasn't calculated. Intensities are areas, averaged over directions and for a mole of the formula as it's written. A relative one has the largest as 100, and is null where symmetry forbids the line. Brackets give the direction of the field that is absorbed. Only the main shares of the kinetic energy are given.", "The values leave out spin–orbit coupling.", "The remaining notes are on the crystal's structure and ground state.", "Few compounds of Pa have been made, so a missing competing phase is likelier than usual.", "Where empty 5f levels set the gap, that in r²SCAN+rVV10 can be far narrower than a hybrid functional's, and we haven't tested it against measurement.", "With spin–orbit coupling a gap in r²SCAN+rVV10 is usually too narrow, so it needn't be nearer the real one than the gap without."], "values": {"infrared_active_lines": 15, "strongest_line_cm-1": 346, "its_intensity_km_per_mol": 312, "total_intensity_km_per_mol": 1122, "highest_polar_longitudinal_frequency_cm-1": 383, "lines": [{"frequency_cm-1": 29, "symmetry": "Bg", "relative_intensity": null, "raman_active": true, "kinetic_energy": "Cl 83%, Pa 17%"}, {"frequency_cm-1": 37, "symmetry": "Au (∥ b)", "relative_intensity": 0, "raman_active": false, "kinetic_energy": "Cl 100%"}, {"frequency_cm-1": 41, "symmetry": "Bg", "relative_intensity": null, "raman_active": true, "kinetic_energy": "Cl 82%, Pa 18%"}, {"frequency_cm-1": 42, "symmetry": "Bu (⊥ b)", "relative_intensity": 0, "raman_active": false, "kinetic_energy": "Cl 100%"}, {"frequency_cm-1": 50, "symmetry": "Ag", "relative_intensity": null, "raman_active": true, "kinetic_energy": "Cl 97%"}, {"frequency_cm-1": 64, "symmetry": "Ag", "relative_intensity": null, "raman_active": true, "kinetic_energy": "Pa 60%, Cl 40%"}, {"frequency_cm-1": 74, "symmetry": "Bg", "relative_intensity": null, "raman_active": true, "kinetic_energy": "Cl 64%, Pa 36%"}, {"frequency_cm-1": 78, "symmetry": "Bg", "relative_intensity": null, "raman_active": true, "kinetic_energy": "Cl 85%, Pa 15%"}, {"frequency_cm-1": 80, "symmetry": "Bu (⊥ b)", "relative_intensity": 24, "raman_active": false, "kinetic_energy": "Cl 76%, Pa 24%"}, {"frequency_cm-1": 96, "symmetry": "Bg", "relative_intensity": null, "raman_active": true, "kinetic_energy": "Cl 89%"}, {"frequency_cm-1": 99, "symmetry": "Ag", "relative_intensity": null, "raman_active": true, "kinetic_energy": "Cl 100%"}, {"frequency_cm-1": 104, "symmetry": "Au (∥ b)", "relative_intensity": 2, "raman_active": false, "kinetic_energy": "Cl 89%"}, {"frequency_cm-1": 106, "symmetry": "Ag", "relative_intensity": null, "raman_active": true, "kinetic_energy": "Cl 75%, Pa 25%"}, {"frequency_cm-1": 106, "symmetry": "Bu (⊥ b)", "relative_intensity": 31, "raman_active": false, "kinetic_energy": "Cl 94%"}, {"frequency_cm-1": 114, "symmetry": "Bu (⊥ b)", "relative_intensity": 1, "raman_active": false, "kinetic_energy": "Cl 85%"}, {"frequency_cm-1": 118, "symmetry": "Au (∥ b)", "relative_intensity": 0, "raman_active": false, "kinetic_energy": "Cl 100%"}, {"frequency_cm-1": 118, "symmetry": "Bu (⊥ b)", "relative_intensity": 1, "raman_active": false, "kinetic_energy": "Cl 96%"}, {"frequency_cm-1": 125, "symmetry": "Bg", "relative_intensity": null, "raman_active": true, "kinetic_energy": "Pa 56%, Cl 44%"}, {"frequency_cm-1": 130, "symmetry": "Bg", "relative_intensity": null, "raman_active": true, "kinetic_energy": "Cl 91%"}, {"frequency_cm-1": 183, "symmetry": "Bu (⊥ b)", "relative_intensity": 57, "raman_active": false, "kinetic_energy": "Cl 89%", "motion": "stretches Pa–Cl"}, {"frequency_cm-1": 204, "symmetry": "Bu (⊥ b)", "relative_intensity": 68, "raman_active": false, "kinetic_energy": "Cl 98%", "motion": "stretches Pa–Cl"}, {"frequency_cm-1": 206, "symmetry": "Bg", "relative_intensity": null, "raman_active": true, "kinetic_energy": "Cl 96%", "motion": "stretches Pa–Cl"}, {"frequency_cm-1": 218, "symmetry": "Au (∥ b)", "relative_intensity": 14, "raman_active": false, "kinetic_energy": "Cl 83%, Pa 17%", "motion": "stretches Pa–Cl"}, {"frequency_cm-1": 233, "symmetry": "Ag", "relative_intensity": null, "raman_active": true, "kinetic_energy": "Cl 100%", "motion": "stretches Pa–Cl"}, {"frequency_cm-1": 258, "symmetry": "Bg", "relative_intensity": null, "raman_active": true, "kinetic_energy": "Cl 90%", "motion": "stretches Pa–Cl"}, {"frequency_cm-1": 273, "symmetry": "Ag", "relative_intensity": null, "raman_active": true, "kinetic_energy": "Cl 100%", "motion": "stretches Pa–Cl"}, {"frequency_cm-1": 277, "symmetry": "Au (∥ b)", "relative_intensity": 21, "raman_active": false, "kinetic_energy": "Cl 97%", "motion": "stretches Pa–Cl"}, {"frequency_cm-1": 313, "symmetry": "Ag", "relative_intensity": null, "raman_active": true, "kinetic_energy": "Cl 92%", "motion": "stretches Pa–Cl"}, {"frequency_cm-1": 320, "symmetry": "Au (∥ b)", "relative_intensity": 31, "raman_active": false, "kinetic_energy": "Cl 91%", "motion": "stretches Pa–Cl"}, {"frequency_cm-1": 346, "symmetry": "Bu (⊥ b)", "relative_intensity": 100, "raman_active": false, "kinetic_energy": "Cl 76%, Pa 24%", "motion": "stretches Pa–Cl"}, {"frequency_cm-1": 353, "symmetry": "Bg", "relative_intensity": null, "raman_active": true, "kinetic_energy": "Cl 77%, Pa 23%", "motion": "stretches Pa–Cl"}, {"frequency_cm-1": 354, "symmetry": "Au (∥ b)", "relative_intensity": 9, "raman_active": false, "kinetic_energy": "Cl 98%", "motion": "stretches Pa–Cl"}, {"frequency_cm-1": 357, "symmetry": "Ag", "relative_intensity": null, "raman_active": true, "kinetic_energy": "Cl 97%", "motion": "stretches Pa–Cl"}]}, "structure": {"cell": {"a": 7.883, "b": 11.307, "c": 8.41, "beta": 106.9}, "sites": [["Pa", "4e", 0, 0.0727, 0.25], ["Cl", "4e", 0, 0.2939, 0.25], ["Cl", "8f", 0.0097, 0.131, 0.9374], ["Cl", "8f", 0.1717, 0.4326, 0.6573]], "relaxed_in": "r²SCAN+rVV10", "starting_structure": "a measured one from the Crystallography Open Database"}, "ground_state": {"method": "r²SCAN+rVV10", "program": "dft", "energy_above_hull_meV_per_atom": 0, "magnetic_order": "none"}, "notes_on_the_results": {"notes": ["The Born charges, as means over directions and each element's atoms, are 5.09 for Pa and −1.02 for Cl. A line's dipole needn't follow from the mean Born charges, since their principal values run from 4.23 to 6.40 for Pa and from −2.69 to −0.19 for Cl."]}, "run_times": {"this_property": ["r²SCAN+rVV10 finite-difference Γ-point phonons with their ground state (12 atoms, 45 k-points): 6.5 min on 16 vCPUs (AMD EPYC).", "r²SCAN DFPT permittivity and Born charges with their ground state (12 atoms, 45 k-points, 96-point k-mesh for the field's response in a reduced basis, 192-point k-mesh for the sum of the electric susceptibility): 2.8 min on 16 vCPUs (AMD EPYC).", "Together these used 2.5 vCPU-hours."]}}